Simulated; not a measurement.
{"formula": "YSb3S6", "space_group": "P2_1/m", "property": "Bader charges", "method": {"name": "r²SCAN+rVV10, with Bader's analysis of the density", "program": "our DFT code", "known_error": "In our tests on over 100 crystals, our DFT code's and VASP's mean charges of an element differed by 0.01 e in the median, and by about 0.3 e at most, in perchlorates, where our DFT code's match a calculation with all the electrons."}, "notes": ["Sites are numbered by element in the order of the structure's list, and are given only where an element's atoms differ by 0.05 e or more.", "A Bader charge is not an oxidation state: in a salt it's usually smaller, and in an alloy it also counts how the atoms share the space.", "Our own script averages the atoms' charges, and gives any maximum of the density on a bond between two like atoms of a non-metal or metalloid to those atoms.", "The values leave out spin–orbit coupling.", "The remaining notes are on the crystal's structure and ground state.", "Without spin–orbit coupling, a narrow gap in r²SCAN+rVV10 of a compound of Sb, Te, Hg or Tl can be too wide as well as too narrow."], "values": {"mean_charges_e": {"Y": 2.02, "Sb": 1.27, "S": -0.97}, "charges_of_unlike_sites_e": {"Sb1": 1.26, "Sb2": 1.25, "Sb3": 1.3, "S1": -0.82, "S2": -0.89, "S3": -0.85, "S4": -1.04, "S5": -1.04, "S6": -1.18}, "mean_basin_volumes_Å3": {"Y": 14.2, "Sb": 23.2, "S": 26.7}}, "structure": {"cell": {"a": 11.206, "b": 3.812, "c": 11.558, "beta": 98.69}, "sites": [["Y", "2e", 0.1843, 0.25, 0.0234], ["Sb", "2e", 0.3364, 0.25, 0.4092], ["Sb", "2e", 0.5785, 0.25, 0.1653], ["Sb", "2e", 0.9799, 0.25, 0.7054], ["S", "2e", 0.1178, 0.25, 0.4405], ["S", "2e", 0.2724, 0.25, 0.7925], ["S", "2e", 0.6259, 0.25, 0.4471], ["S", "2e", 0.6236, 0.25, 0.9643], ["S", "2e", 0.793, 0.25, 0.7915], ["S", "2e", 0.9573, 0.25, 0.1101]], "relaxed_in": "r²SCAN+rVV10", "starting_structure": "a calculated one from the Alexandria database"}, "ground_state": {"method": "r²SCAN+rVV10", "program": "our DFT code", "energy_above_hull_meV_per_atom": 4, "magnetic_order": "none"}, "run_times": {"this_property": ["Our DFT code, r²SCAN+rVV10 single point with Bader charges (20 atoms, 90 k-points): 19 s on 16 vCPUs (AMD EPYC)."]}}